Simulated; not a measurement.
{"formula": "ZnIn12Bi3", "space_group": "P4/mmm", "property": "orbital make-up of the electronic states", "method": {"name": "r²SCAN, with Löwdin's projections of the states", "program": "our DFT code", "known_error": "In our tests on 61 crystals, our DFT code and VASP agreed within 0.05 eV on a centre and 1 point on a share nine times in ten, but another choice of orbitals often changes a share by 10 to 60% of itself, and typically moves a centre by 0.1 eV, or by 0.3 for an early metal's d and 0.7 for a metal's p."}, "notes": ["Our DFT code projects the states on free atoms' orbitals, made orthogonal by Löwdin's method, and our own script averages over energy, so counts and shares are approximate.", "A shell's centre is the mean energy of the middle 80% of its filled states, over all its element's atoms, and its marks are the means around their 10% and 90% points. Its count includes its share of the bonds, so a formally empty shell has one too.", "In our tests against measurement (in arXiv:1505.05245 and arXiv:2007.11150), r²SCAN put the d states of Zn and Cd 1.6 to 3.2 eV too high.", "Energies are from the Fermi level, and states are counted down to −17 eV. A shell may have gaps between its marks, so its centre is a mean and needn't be a level. Weight in a distant band can pull a mark far out, and the centre too.", "Densities of states are of both spins, and are converged to about 5%, except beside narrow peaks and in dips. Those at the Fermi level are averaged over about 0.1 eV, so beside a steep edge they take in its tail.", "The rest of the states lies in shells that aren't named, such as most elements' outer s, or in no orbital, as between the atoms. Most metals' empty p shells aren't projected on, so their neighbours' counts and shares take in part of that weight.", "These states are calculated without spin–orbit coupling, which would split Bi 6p and In 5p."], "structure": {"cell": {"a": 5.01, "c": 17.385}, "sites": [["Zn", "1a", 0, 0, 0], ["In", "1c", 0.5, 0.5, 0], ["In", "1d", 0.5, 0.5, 0.5], ["In", "2h", 0.5, 0.5, 0.2468], ["In", "4i", 0, 0.5, 0.1105], ["In", "4i", 0, 0.5, 0.3707], ["Bi", "1b", 0, 0, 0.5], ["Bi", "2g", 0, 0, 0.2335]], "relaxed_in": "r²SCAN", "starting_structure": "a calculated one from the Alexandria database"}, "values": {"filled_shells": {"Zn 3d": {"electrons_per_atom": 10.0, "centre_eV": -7.34, "lower_mark_eV": -7.5, "upper_mark_eV": -7.2}, "In 5s": {"electrons_per_atom": 1.4, "centre_eV": -4.44, "lower_mark_eV": -7.7, "upper_mark_eV": -1.0}, "In 5p": {"electrons_per_atom": 1.7, "centre_eV": -3.63, "lower_mark_eV": null, "upper_mark_eV": -0.7}, "Bi 6s": {"electrons_per_atom": 1.8, "centre_eV": -10.62, "lower_mark_eV": -11.8, "upper_mark_eV": -4.5}, "Bi 6p": {"electrons_per_atom": 3.0, "centre_eV": -2.73, "lower_mark_eV": -6.5, "upper_mark_eV": -0.5}}, "states_at_the_fermi_level_per_eV_per_atom": 0.43, "mean_states_per_eV_per_atom_in_ranges_from_the_fermi_level": {"−1.5 to 0 eV": 0.46, "−0.3 to 0 eV": 0.4, "0 to 0.3 eV": 0.45, "0 to 1.5 eV": 0.46}, "shares_at_the_fermi_level_percent": {"In 5p": 50, "In 5s": 22, "Bi 6p": 19, "Bi 6s": 2, "the rest": 6}, "states_at_the_fermi_level_per_eV_per_atom_of_its_element": {"Zn 3d": 0.004, "In 5s": 0.13, "In 5p": 0.29, "Bi 6s": 0.057, "Bi 6p": 0.44}}, "ground_state": {"method": "r²SCAN", "program": "our DFT code", "energy_above_hull_meV_per_atom": 90, "magnetic_order": "none"}, "notes_on_the_results": {"notes": ["Part of In 5p lies far down, among the s bands, which pull its lower mark down to −9.0 eV, so that isn't given as a value.", "Within 1.5 eV of the Fermi level the density of states, per eV and atom and averaged over about 0.1 eV, is highest (0.54) at +0.80 eV. Within 1.5 eV of the Fermi level it is lowest (0.38) at +0.50 eV."]}, "run_times": {"this_property": ["Our DFT code, r²SCAN single point with density of states (16 atoms, 147 k-points, 676-point k-mesh for the density of states): 36 s on 16 vCPUs (AMD EPYC)."]}}